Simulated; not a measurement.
{"formula": "CaPtSi", "space_group": "Pnma", "property": "orbital make-up of the electronic states", "method": {"name": "r²SCAN, with Löwdin's projections of the states", "program": "our DFT code", "known_error": "In our tests on 61 crystals, our DFT code and VASP agreed within 0.05 eV on a centre and 1 point on a share nine times in ten, but another choice of orbitals often changes a share by 10 to 60% of itself, and typically moves a centre by 0.1 eV, or by 0.3 for an early metal's d and 0.7 for a metal's p."}, "notes": ["Our DFT code projects the states on free atoms' orbitals, made orthogonal by Löwdin's method, and our own script averages over energy, so counts and shares are approximate.", "A shell's centre is the mean energy of the middle 80% of its filled states, over all its element's atoms, and its marks are the means around their 10% and 90% points. Its count includes its share of the bonds, so a formally empty shell has one too.", "Energies are from the Fermi level, and states are counted down to −12 eV, or −17 for Si 3p. A shell may have gaps between its marks, so its centre is a mean and needn't be a level. Weight in a distant band can pull a mark far out, and the centre too.", "Densities of states are of both spins, and are converged to about 5%, except beside narrow peaks and in dips. Those at the Fermi level are averaged over about 0.1 eV, so beside a steep edge they take in its tail.", "The rest of the states lies in shells that aren't named, such as most elements' outer s, or in no orbital, as between the atoms. Most metals' empty p shells aren't projected on, so their neighbours' counts and shares take in part of that weight.", "The empty d shell of Ca is projected on for the shares, and not for the counts.", "The d shell of Ca is wide enough to take in part of the neighbours' states, so its weight at the Fermi level can be too high.", "These states are calculated without spin–orbit coupling, which would split Pt 5d.", "The remaining notes are on the crystal's structure and ground state.", "A real form can lie above another if it is made at high pressure or temperature. DFT can also misrank two forms, as r²SCAN puts rutile above anatase, and hcp Co above bcc."], "values": {"filled_shells": {"Pt 5d": {"electrons_per_atom": 9.1, "centre_eV": -3.78, "lower_mark_eV": -5.3, "upper_mark_eV": -2.1}, "Si 3p": {"electrons_per_atom": 3.3, "centre_eV": -3.24, "lower_mark_eV": -5.7, "upper_mark_eV": -0.5}}, "states_at_the_fermi_level_per_eV_per_atom": 0.44, "mean_states_per_eV_per_atom_in_ranges_from_the_fermi_level": {"−1.5 to 0 eV": 0.49, "−0.3 to 0 eV": 0.41, "0 to 0.3 eV": 0.39, "0 to 1.5 eV": 0.35}, "shares_at_the_fermi_level_percent": {"Si 3p": 42, "Ca 3d": 24, "Pt 5d": 19, "the rest": 15}, "states_at_the_fermi_level_per_eV_per_atom_of_its_element": {"Ca 3d": 0.32, "Pt 5d": 0.25, "Si 3p": 0.56}}, "structure": {"cell": {"a": 7.144, "b": 4.355, "c": 7.184}, "sites": [["Ca", "4c", 0.0061, 0.25, 0.1882], ["Pt", "4c", 0.3099, 0.25, 0.9027], ["Si", "4c", 0.1738, 0.25, 0.5821]], "relaxed_in": "r²SCAN", "starting_structure": "a calculated one from the Materials Project"}, "ground_state": {"method": "r²SCAN", "program": "our DFT code", "energy_above_hull_meV_per_atom": 61, "magnetic_order": "none"}, "notes_on_the_results": {"notes": ["Within 1.5 eV of the Fermi level the density of states, per eV and atom and averaged over about 0.1 eV, is highest (0.68) at −0.70 eV. It stays above half of that from −1.38 to +0.28 eV. Within 1.5 eV of the Fermi level it is lowest (0.21) at the upper end of that range.", "The remaining notes are on the crystal's structure and ground state.", "The crystal lies 61 meV per atom above another structure of this formula, one from the Materials Project in space group P2_13."]}, "run_times": {"this_property": ["Our DFT code, r²SCAN single point with density of states, 2 runs (12 atoms, 200 k-points, 1,215-point k-mesh for the density of states): 18 to 19 s each on 16 vCPUs (AMD EPYC).", "Of these, the runs added for the analysis of the shells (methods run: r²SCAN) used 4.8 vCPU-minutes.", "Of these, the runs added for the analysis of the Fermi level (methods run: r²SCAN) used 5.1 vCPU-minutes.", "A calculation may also rest on runs that weren't added for it."]}}